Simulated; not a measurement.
{"material": "amorphous Si₃N₄", "defect": "interstitial Ru", "method": "These results are calculated by density functional theory, in the hybrid HSE06 unless a key names another functional. The film is modelled by 6 periodic cells, with no surface, which were chosen from 32 for a low energy, a wide gap and few dangling bonds. First learned NEP potentials quenched them from the melt at about 20 K/ps and a chosen density, with springs against gas molecules, and the learned PET-MAD-S 1.6 annealed those. r²SCAN then aged each by keeping whichever of over 100 local disturbances lowered it, and r²SCAN+rVV10 relaxed it to zero stress. Plain r²SCAN then relaxed its atoms once more. Each site is a random hollow of a cell. The film only relaxes about the defect, and isn't melted or annealed with it, so an impurity that was there during growth may be bonded otherwise. The search can move the defect by a bond or more, and to another place at each charge. Our plane-wave PAW DFT code relaxed each charge at fixed volume and spin, first in r²SCAN (500 eV) from distorted starts and from the neighbouring charges' structures, and then in HSE06 (450 eV) from the best of those, at Γ. Spin–orbit coupling and zero-point motion are left out. Charged cells have Kumagai and Oba's correction, and vertical levels that of Gake et al., both in our own code, with the film's dielectric constants from perturbation theory in r²SCAN, at Γ in one to three of its cells.", "known_error": "In our tests, mostly on vacancies, H and main-group guests in oxides and nitrides, a site's thermodynamic level in HSE06 moved by 0.05 eV in VASP at the same structures (root mean square), by 0.2 in a cell four times as large, and by 0.2 with 60% more starts, which moved a mean of six sites by 0.1. Most hardly moved, and a few by 1 eV or more. Those starts moved HSE06's vertical levels by 0.4 eV, and formation energies in both HSE06 and r²SCAN by 0.2, apart from two sites in Si₃N₄. Where we compared them, HSE06's gaps of such cells lay from about 1.5 eV under measured ones (SiO₂ and AlN) to about 1 over (Nb₂O₅), so whether a level near an edge is in a real film's gap isn't settled.", "check_against_measurements": "We found no measured level of an identified defect in an amorphous nitride. In HSE06, eleven vertical levels in amorphous oxides were 0.9 eV from measured absorption, photoemission and detrapping energies (root mean square), which misses our bar of 0.6, though an absorption also has the attraction that these leave out. The error in a change was 1.2 eV, against 2.1 for predicting none. HSE06's thermodynamic levels in two silicate glasses failed against redox potentials in melts: under 80% of pairs were in order, and changes were worse than predicting none. A melt compensates each charge and these cells don't, and the errors follow the defect's charge, by about 1 eV for each unit.", "definitions": "A level is the Fermi level at which two relaxed charges are equal in energy, whatever barrier lies between them. A vertical level keeps the atoms of its first charge, and has no attraction between electron and hole. Each method's edges are its own highest filled and lowest empty levels of the same cell with nothing added. They can be tail states, and they and the film's own traps can lie on the miscoordinated atoms that a fast quench leaves. U is the level at which a charge gains an electron less that at which it loses one. It is given only at sites where every carrier is on or beside the defect, and the spin on the Ru changes in both steps with no bond between anions made or broken, so its mean needn't be the difference of the mean levels. A carrier counts as spread if under about half of it lies in a sphere of 15 atoms' volume. So small a cell can't hold a shallow, hydrogen-like state. A state with no unpaired electron is spin-restricted. Each method has its own state of each charge, which is the lowest that it found, except that one with a spread carrier has to be 0.7 eV lower to count, and one with a carrier trapped elsewhere 0.5 eV. Charges that weren't tried can be lower, as the film itself can trap further carriers. A bond is any contact within 0.45 Å of the covalent radii's sum that no third atom bridges at over 80°. Formation energies have the Fermi level at the method's own valence edge, and exchange atoms with hcp Ru. They leave out what the glass itself gained, where undoing the defect shows a gain. If the Ru held all the change, its formal valence would be the charge. An atom's spin or share is that in its Voronoi cell.", "charges_tried": ["+3", "+2", "+1", "0"], "charges_left_out_as_too_large_for_the_cell": ["+6", "+5", "+4"], "site": "6 of 6", "place_angstrom": [8.89, 8.59, 5.03], "the_host_cells_atoms_by_number_of_bonds_in_r2scan": {"N": {"2": 1, "3": 60, "4": 3}, "Si": {"4": 46, "5": 2}}, "structure_before_relaxing_made_from_the_r2scan_host": {"lattice_angstrom": [[10.866, -0.088, 0.295], [-0.088, 10.494, 0.04], [0.295, 0.04, 10.724]], "positions_angstrom": {"N1": [0.56, 8.47, 8.02], "N2": [6.77, 1.31, 4.65], "N3": [5.46, 4.02, 6.15], "N4": [11.08, 0.32, 6.67], "N5": [6.6, 5.44, 7.87], "N6": [0.58, 2.93, 6.94], "N7": [1.44, 10.17, 0.39], "N8": [7.88, 6.0, 10.3], "N9": [8.5, 2.17, 2.71], "N10": [9.16, 0.1, 4.57], "N11": [7.4, 5.54, 5.11], "N12": [8.8, 4.0, 6.97], "N13": [10.14, 1.67, 0.5], "N14": [2.56, 9.46, 6.2], "N15": [0.53, 8.18, 5.36], "N16": [10.78, 8.97, 2.85], "N17": [2.85, 3.93, 5.92], "N18": [7.27, 5.29, 2.46], "N19": [3.77, 9.6, 8.88], "N20": [6.74, 8.08, 8.52], "N21": [9.9, 2.83, 4.82], "N22": [2.49, 5.02, 10.79], "N23": [3.82, 8.86, 0.98], "N24": [2.73, 0.16, 2.77], "N25": [8.17, 10.1, 2.03], "N26": [4.64, 6.51, 2.17], "N27": [5.17, 9.72, 3.69], "N28": [9.37, 2.07, 8.68], "N29": [5.74, 4.02, 1.01], "N30": [5.74, 1.39, 2.04], "N31": [5.2, 10.49, 7.02], "N32": [3.22, 2.82, 1.86], "N33": [2.08, 2.42, 10.16], "N34": [2.97, 1.57, 7.5], "N35": [4.16, 4.04, 8.75], "N36": [0.48, 3.46, 2.01], "N37": [10.99, 0.88, 2.86], "N38": [0.36, 0.39, 8.91], "N39": [8.87, 3.8, 0.54], "N40": [10.94, 6.4, 10.22], "N41": [3.0, 8.14, 3.52], "N42": [2.31, 6.0, 8.01], "N43": [2.71, 6.46, 5.18], "N44": [4.73, 4.79, 3.91], "N45": [5.19, 7.09, 4.96], "N46": [8.89, 6.88, 6.83], "N47": [2.33, 7.55, 10.11], "N48": [9.02, 7.32, 1.6], "N49": [9.65, 6.61, 4.09], "N50": [7.03, 9.1, 5.88], "N51": [7.68, 1.71, 10.8], "N52": [6.64, 2.66, 8.36], "N53": [9.05, 9.47, 7.54], "N54": [0.88, 6.53, 1.98], "N55": [0.31, 5.39, 5.89], "N56": [9.08, 8.6, 9.98], "N57": [6.46, 8.27, 0.68], "N58": [6.57, 10.36, 9.38], "N59": [4.82, 1.87, 10.21], "N60": [4.96, 6.52, 9.99], "N61": [7.26, 7.85, 3.43], "N62": [4.25, 1.96, 4.33], "N63": [1.7, 2.18, 4.42], "N64": [8.2, 1.24, 6.52], "Si65": [0.89, 9.34, 6.56], "Si66": [2.95, 9.13, 10.43], "Si67": [10.32, 6.74, 5.67], "Si68": [1.88, 3.47, 0.88], "Si69": [6.73, 0.32, 6.06], "Si70": [2.07, 5.41, 6.33], "Si71": [3.76, 9.37, 2.68], "Si72": [5.75, 5.49, 5.22], "Si73": [10.85, 1.45, 8.01], "Si74": [4.27, 3.53, 5.05], "Si75": [6.41, 1.53, 9.67], "Si76": [9.79, 2.87, 1.7], "Si77": [5.62, 3.99, 7.84], "Si78": [1.17, 6.35, 0.41], "Si79": [3.48, 2.45, 9.13], "Si80": [1.11, 10.22, 2.11], "Si81": [9.62, 10.22, 3.07], "Si82": [3.46, 5.54, 9.41], "Si83": [9.39, 6.96, 10.65], "Si84": [1.24, 7.14, 8.8], "Si85": [5.44, 9.52, 8.44], "Si86": [6.53, 6.42, 9.26], "Si87": [8.01, 6.3, 3.68], "Si88": [8.48, 1.75, 4.43], "Si89": [5.54, 5.07, 2.37], "Si90": [2.92, 1.78, 3.28], "Si91": [7.44, 4.7, 0.83], "Si92": [7.69, 8.43, 1.91], "Si93": [6.12, 8.46, 4.52], "Si94": [4.84, 7.47, 0.77], "Si95": [11.19, 2.34, 3.77], "Si96": [7.95, 5.44, 6.74], "Si97": [9.18, 2.37, 10.31], "Si98": [10.43, 7.3, 2.68], "Si99": [4.79, 2.54, 1.08], "Si100": [10.35, 3.78, 6.24], "Si101": [3.87, 6.66, 3.83], "Si102": [8.17, 2.56, 7.61], "Si103": [7.41, 8.99, 9.97], "Si104": [7.93, 8.29, 7.11], "Si105": [7.45, 1.14, 1.7], "Si106": [10.16, 9.35, 8.9], "Si107": [2.25, 8.09, 5.03], "Si108": [3.48, 10.44, 7.3], "Si109": [5.49, 0.96, 3.66], "Si110": [2.04, 2.47, 6.17], "Si111": [0.99, 1.05, 10.33], "Si112": [9.46, 0.06, 6.2], "Ru113": [8.89, 8.59, 5.03]}}, "gap_in_hse06_ev": 3.91, "gap_in_r2scan_ev": 3.02, "levels": [{"charges": "+3/+2", "above_valence_edge_in_hse06_ev": -0.5, "below_conduction_edge_in_hse06_ev": 4.41, "above_valence_edge_in_r2scan_ev": -0.9, "notes_on_hse06": ["Here it lies below the valence edge, so charge +3 is at best metastable."]}, {"charges": "+2/+1", "above_valence_edge_in_hse06_ev": 0.99, "below_conduction_edge_in_hse06_ev": 2.92, "above_valence_edge_in_r2scan_ev": 0.36}, {"charges": "+1/0", "above_valence_edge_in_hse06_ev": 1.85, "below_conduction_edge_in_hse06_ev": 2.06, "above_valence_edge_in_r2scan_ev": 1.26}], "vertical_levels": [{"from_charge": "+3", "to_charge": "+2", "above_valence_edge_in_hse06_ev": 0.1, "below_conduction_edge_in_hse06_ev": 3.82}, {"from_charge": "+2", "to_charge": "+3", "above_valence_edge_in_hse06_ev": -1.09, "below_conduction_edge_in_hse06_ev": 5.0, "notes_on_hse06": ["Here it lies within the valence band."]}, {"from_charge": "+2", "to_charge": "+1", "above_valence_edge_in_hse06_ev": 1.92, "below_conduction_edge_in_hse06_ev": 2.0}, {"from_charge": "+1", "to_charge": "+2", "above_valence_edge_in_hse06_ev": 0.01, "below_conduction_edge_in_hse06_ev": 3.9}, {"from_charge": "+1", "to_charge": "0", "above_valence_edge_in_hse06_ev": 2.88, "below_conduction_edge_in_hse06_ev": 1.03}, {"from_charge": "0", "to_charge": "+1", "above_valence_edge_in_hse06_ev": 0.0, "below_conduction_edge_in_hse06_ev": 3.91, "notes_on_hse06": ["Here it lies within the valence band."]}], "u_by_charge_in_hse06_ev": {"+2": 1.49, "+1": 0.86}, "states_in_hse06": [{"charge": "+3", "unpaired_electrons": 1, "carriers": "on or beside the defect", "formation_energy_in_r2scan_ev": 3.92, "correction_included_in_hse06_ev": 2.75, "bonds_of_the_added_Ru": "N at 1.98, N at 2.08, N at 2.10, N at 2.19, N at 2.31, N at 2.51 Å", "atoms_with_most_spin": [{"atom": "Ru113", "spin": 0.76}], "other_minima": [{"uncorrected_energy_over_this_in_hse06_ev": 0.74, "unpaired_electrons": 3, "carriers": "some trapped elsewhere in the film"}], "unpaired_electrons_tried_in_either_method": [1, 3, 5], "starts": {"HSE06": 2, "r²SCAN": 19}, "largest_force_ev_per_angstrom": 0.016, "relaxed_positions_of_atoms_that_moved_over_0.15_angstrom": {"N9": [8.6, 1.99, 2.71], "N16": [10.56, 9.06, 2.88], "N31": [5.25, 10.34, 6.95], "N50": [7.23, 9.07, 5.78], "N61": [7.43, 7.95, 3.5], "Si81": [9.51, 10.59, 2.85], "Ru113": [9.11, 8.69, 4.49]}}, {"charge": "+2", "unpaired_electrons": 0, "carriers": "on or beside the defect", "lowest_of_the_charges_tried_at_fermi_levels": "below 0.99 eV", "formation_energy_in_r2scan_ev": 3.02, "correction_included_in_hse06_ev": 1.44, "bonds_of_the_added_Ru": "N at 2.06, N at 2.11, N at 2.12, N at 2.26, N at 2.31, N at 2.55 Å", "other_minima": [{"uncorrected_energy_over_this_in_hse06_ev": 0.53, "unpaired_electrons": 2}], "unpaired_electrons_tried_in_either_method": [0, 2, 4], "starts": {"HSE06": 2, "r²SCAN": 21}, "largest_force_ev_per_angstrom": 0.01, "relaxed_positions_of_atoms_that_moved_over_0.15_angstrom": {"N10": [9.25, 0.23, 4.53], "N31": [5.26, 10.34, 6.95], "N50": [7.22, 9.06, 5.79], "N61": [7.41, 7.94, 3.48], "Si81": [9.58, 10.43, 2.92], "Ru113": [9.1, 8.66, 4.51]}}, {"charge": "+1", "unpaired_electrons": 1, "carriers": "on or beside the defect", "lowest_of_the_charges_tried_at_fermi_levels": "above 0.99 eV and below 1.85 eV", "formation_energy_in_r2scan_ev": 3.38, "correction_included_in_hse06_ev": 0.52, "bonds_of_the_added_Ru": "N at 2.05, N at 2.19, N at 2.27, N at 2.32, N at 2.35, Si at 2.40 Å", "atoms_with_most_spin": [{"atom": "Ru113", "spin": 0.73}], "other_minima": [{"uncorrected_energy_over_this_in_hse06_ev": 0.79, "unpaired_electrons": 3}], "unpaired_electrons_tried_in_either_method": [1, 3, 5], "starts": {"HSE06": 3, "r²SCAN": 14}, "largest_force_ev_per_angstrom": 0.021, "relaxed_positions_of_atoms_that_moved_over_0.15_angstrom": {"N10": [9.25, 0.31, 4.49], "N50": [7.18, 9.08, 5.79], "Si81": [9.59, 10.4, 2.92], "Ru113": [9.07, 8.76, 4.58]}}, {"charge": "0", "unpaired_electrons": 0, "carriers": "on or beside the defect", "lowest_of_the_charges_tried_at_fermi_levels": "above 1.85 eV", "formation_energy_in_r2scan_ev": 4.64, "bonds_of_the_added_Ru": "N at 2.09, N at 2.13, N at 2.26, Si at 2.27, N at 2.27, N at 2.33 Å", "other_minima": [{"uncorrected_energy_over_this_in_hse06_ev": 0.3, "unpaired_electrons": 2}], "unpaired_electrons_tried_in_either_method": [0, 2, 4], "starts": {"HSE06": 3, "r²SCAN": 14}, "largest_force_ev_per_angstrom": 0.051, "relaxed_positions_of_atoms_that_moved_over_0.15_angstrom": {"N10": [9.25, 0.2, 4.48], "N16": [10.76, 9.02, 2.67], "N20": [6.51, 8.08, 8.71], "N46": [9.03, 6.76, 6.96], "N61": [7.49, 7.99, 3.56], "Si81": [9.63, 10.38, 2.89], "Si104": [8.36, 8.32, 6.52], "Ru113": [9.45, 8.58, 4.55]}}]}